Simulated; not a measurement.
{"formula": "Ag2HgGeTe4", "space_group": "I-42m", "property": "band gap", "method": {"name": "HSE06, without phonons or spin–orbit coupling, but for the values that name the coupling", "program": "dft", "known_error": "In our tests on 80 compounds of Cu or Ag, HSE06 missed the measured gap by 0.35 eV on average, and was usually too narrow."}, "notes": ["The change that spin–orbit coupling makes to the gap is from HSE06 made self-consistent with it.", "The remaining notes are on the crystal's structure and ground state.", "r²SCAN+rVV10 puts Cu's and Ag's filled d levels too high, so such a compound's gap is typically 0.6 to 1.1 eV too narrow, and can close."], "caution": "Some of these results are doubtful; see the notes after them.", "values": {"band_gap_eV": 0.23, "gap_type": "direct", "valence_top_at": "Γ", "conduction_bottom_at": "Γ", "least_direct_gap_eV": 0.23, "band_gap_with_spin_orbit_eV": 0.0}, "structure": {"cell": {"a": 6.333, "c": 12.622}, "sites": [["Ag", "4d", 0, 0.5, 0.25], ["Hg", "2a", 0, 0, 0], ["Ge", "2b", 0, 0, 0.5], ["Te", "8i", 0.2333, 0.2333, 0.3751]], "relaxed_in": "r²SCAN+rVV10", "starting_structure": "a calculated one from the Alexandria database"}, "ground_state": {"method": "r²SCAN+rVV10", "program": "dft", "energy_above_hull_meV_per_atom": 12, "band_gap_eV": 0.0, "band_gap_with_spin_orbit_eV": 0.0, "magnetic_order": "none"}, "notes_on_the_results": {"notes": ["With the coupling, any gap is under 0.05 eV."]}, "run_times": {"this_property": ["HSE06 single point with band energies, 7 runs (8 atoms): from 23 s (32 k-points, bands at 2 k-points) to 52 s (75 k-points, bands at 3 k-points) on 16 vCPUs (AMD EPYC), summing to 4.0 min.", "HSE06 single point, 2 runs (8 atoms): 36 s (32 k-points) and 48 s (75 k-points) on 16 vCPUs (AMD EPYC).", "HSE06+SOC single point with band energies, 3 runs (8 atoms, 75 k-points): from 4.6 min (bands at 1 k-point) to 5.0 min (bands at 3 k-points) on 32 vCPUs (AMD EPYC), summing to 15 min.", "Together these used 9.3 vCPU-hours."]}}